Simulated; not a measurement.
{"formula": "Ca2Au4AlSi3", "space_group": "P-4m2", "property": "Mössbauer parameters", "of": {"nucleus": "197Au"}, "method": {"name": "r²SCAN", "program": "dft", "known_error": "Those of linear gold(I) were 11 to 38% too small, and those of square-planar gold(III) up to 1.9 mm/s off, most of all where the measured one is near zero."}, "notes": ["Spin–orbit coupling is left out, which can move the gradients at and beside Au. In our tests it moved some heavy elements' by next to nothing, and Bi's in Bi₂Se₃ by over half.", "The line was fitted to shifts from −1.47 to +2.45 mm/s, so one outside that range may be further off."], "values": {"sites": {"Au1": {"isomer_shift_mm_per_s": null, "quadrupole_splitting_mm_per_s": -0.77, "Vzz_1e21_V_per_m2": -7.25, "asymmetry": 0, "Vzz_axis": "along c"}, "Au2": {"isomer_shift_mm_per_s": null, "quadrupole_splitting_mm_per_s": -0.67, "Vzz_1e21_V_per_m2": -6.32, "asymmetry": 0, "Vzz_axis": "along c"}, "Au3": {"isomer_shift_mm_per_s": null, "quadrupole_splitting_mm_per_s": -1.1, "Vzz_1e21_V_per_m2": -9.62, "asymmetry": 0.69, "Vzz_axis": "along c (towards a neighbouring Si)"}}}, "structure": {"cell": {"a": 4.234, "c": 10.625}, "sites": [["Ca", "2g", 0, 0.5, 0.242], ["Au", "1a", 0, 0, 0], ["Au", "1b", 0.5, 0.5, 0], ["Au", "2g", 0, 0.5, 0.6359], ["Al", "1c", 0.5, 0.5, 0.5], ["Si", "1d", 0, 0, 0.5], ["Si", "2g", 0, 0.5, 0.8652]], "relaxed_in": "r²SCAN", "starting_structure": "a calculated one from the Alexandria database"}, "ground_state": {"method": "r²SCAN", "program": "dft", "energy_above_hull_meV_per_atom": 11, "magnetic_order": "none"}, "notes_on_the_results": {"notes": ["The parameters are for atoms at rest. Velocities are for the γ ray of 77.3 keV. The splitting has the sign of eQVzz, for the ground level's tabulated quadrupole moment Q of +547 mb (Stone, IAEA, INDC(NDS)-0833, 2021). A site's number counts its element's sites in the structure's order.", "At Au1 the isomer shift comes out as +2.67 mm/s.", "At Au2 the isomer shift comes out as +2.67 mm/s.", "At Au3 the isomer shift comes out as +4.89 mm/s.", "By Löwdin's projections in the DFT code, Au1's d orbitals hold 9.58 electrons, and dxy + dx²−y² − (dxz + dyz)/2 − dz² is +0.03, with z along the axis of Vzz; Au2's d orbitals hold 9.58 electrons, and dxy + dx²−y² − (dxz + dyz)/2 − dz² is +0.03, with z along the axis of Vzz; Au3's d orbitals hold 9.52 electrons, and dxy + dx²−y² − (dxz + dyz)/2 − dz² is +0.01, with z along the axis of Vzz. These counts move charge from anions to cations, so they compare only between sites with like neighbours, and to about 0.03 electron. A positive imbalance makes Vzz more positive, but uneven p orbitals, which aren't counted, often outweigh it.", "The isomer shift is against a source in Pt, from the density at the nucleus by a straight line that is fitted to the measured shifts of 12 sites. It misses those by nearly a fifth of their range, so the shift isn't given as a value."]}, "run_times": {"this_property": ["r²SCAN single point with electric field gradients (10 atoms, 2,000 k-points): 2.8 min on 4 vCPUs (Intel Xeon).", "r²SCAN single point with electric field gradients on a coarser k-mesh as a check (10 atoms, 968 k-points): 78 s on 4 vCPUs (Intel Xeon).", "r²SCAN single point (10 atoms, 486 k-points): 29 s on 4 vCPUs (AMD EPYC).", "Together these used 18 vCPU-minutes."]}}